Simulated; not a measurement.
{"formula": "YNi3P2", "space_group": "C2/m", "property": "optical response and colour of a metal", "method": {"name": "r²SCAN", "program": "dft", "known_error": "In our tests on 21 metals, its reflectance near 633 nm missed the measured one by 4 percentage points in the median, but by 19 to 28 in copper, TiN and AuAl₂, and in an earlier test by 38 in VN."}, "notes": ["The spectrum is that of independent particles, without local fields or spin–orbit coupling. The free electrons' damping isn't calculated, but taken as 0.1 eV. The transitions between bands are smeared by 0.1 eV, and their lifetimes, which would smooth peaks and dips, are left out.", "A reflectance is a flat surface's at normal incidence, and the colour is that of its mirror reflection in daylight. They and ε are means over polarisations. The film is free-standing and has that mean ε, and the sunlight is AM1.5G. The sphere is far smaller than the wavelength, and a value for a range is a mean over photon energy.", "The lowest plasmon is taken as the first energy at which ε₁ rises through zero with an ε₂ under 2, or under 5 if that zero is sharp. The strongest peak of energy loss can lie far higher. Over 8 eV ε₁ often grazes zero, so the plasmon can be many eV wide, and another zero could have counted. Its energy hasn't been tested against measurement."], "values": {"unscreened_plasma_energy_of_free_electrons_eV": 2.27, "least_unscreened_plasma_energy_over_polarisations_eV": 1.88, "polarisation_of_plasmon_and_onset": "in the direction in which the crystal conducts best", "lowest_plasmon_eV": 18.97, "interband_onset_eV": null, "reflectance_percent": {"450 nm": 41, "550 nm": 46, "633 nm": 49, "650 nm": 50}, "permittivity_at_633_nm": {"ε1": 0.86, "ε2": 16}, "interband_ε2": {"0.5 eV": 54, "0.75 eV": 44, "1 eV": 34, "1.25 eV": 25, "1.5 eV": 21, "2 eV": 15, "3 eV": 10, "5 eV": 7.8}, "colour_CIELAB": {"L*": 74, "a*": 0, "b*": 6, "C*": 6}, "sunlight_absorbed_by_an_opaque_piece_percent": 48, "daylight_through_a_10_nm_film_percent": 31, "width_of_hyperbolic_range_eV": 0.0, "absorption_of_a_small_sphere_in_water_um2_per_um3": {"400 to 700 nm": 18, "700 to 1350 nm": 6.0}, "mean_interband_ε2_from_800_to_2500_nm": 34}, "structure": {"cell": {"a": 14.915, "b": 3.698, "c": 9.083, "beta": 106.81}, "sites": [["Y", "2a", 0, 0, 0], ["Y", "4i", 0.1537, 0, 0.7005], ["Ni", "2d", 0, 0.5, 0.5], ["Ni", "4i", 0.0473, 0, 0.34], ["Ni", "4i", 0.2193, 0, 0.3932], ["Ni", "4i", 0.3251, 0, 0.032], ["Ni", "4i", 0.3703, 0, 0.7913], ["P", "4i", 0.2008, 0, 0.1309], ["P", "4i", 0.3606, 0, 0.547], ["P", "4i", 0.4687, 0, 0.2201]], "relaxed_in": "r²SCAN", "starting_structure": "a calculated one from the Alexandria database"}, "ground_state": {"method": "r²SCAN", "program": "dft", "energy_above_hull_meV_per_atom": 9, "magnetic_order": "none"}, "notes_on_the_results": {"notes": ["The free electrons' plasma energy is 2.27 eV (2.8 along b, 2.0 at 45° from a and 1.9 at 28° from c). The plasmon is given for light polarised in the direction in which the crystal conducts best. That polarisation's ε₁ first rises through zero at 0.82 eV, but with an ε₂ of 35 that is too damped to count as a plasmon. The lowest zero that is sharp, or has little loss, is the plasmon at 18.97 eV.", "For light polarised in the direction in which the crystal conducts best, the ε₂ of the transitions between bands is already over 1 at 0.3 eV, the lowest energy that is looked at, so no onset is given. A clear window, in which it stays under 1 just above the plasmon, is looked for only where the plasmon lies under 5 eV.", "At 633 nm, by axis, ε is −0.35 + 15i at 8° from a, 0.51 + 17i along b and 2.4 + 15i nearly perpendicular to the ab plane. Depending on the polarisation, the reflectance runs from 47 to 50%, a contrast of 4 points by the unrounded values.", "The absorption of a small sphere of it in water has no strong, clear peak between 0.5 and 5 eV, but rises to 43 μm² per μm³ by 5 eV. The sphere's plasmon needs ε₁ near −3.5 and a small ε₂.", "From 0.3 eV, the lowest energy that is looked at, to 2.00 eV, ε₁ is negative for one polarisation and positive for another, and that is the widest of several such stretches. But to count as hyperbolic it has to be larger in size than ε₂ in both, and no such range is 0.05 eV wide. Within that stretch it comes nearest at 1.32 eV, where ε is −5.2 + 25i at 50° from a and 4.3 + 21i along b."]}, "run_times": {"this_property": ["r²SCAN single point with independent-particle optics (18 atoms, 288 k-points, 144-point k-mesh for the optics, 249 bands, k·p interpolation between the k-points): 89 s on 16 vCPUs (AMD EPYC)."]}}